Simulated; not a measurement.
{"formula": "AcCrO3", "space_group": "Pm-3m", "property": "altermagnetism and spin splitting", "method": {"name": "r²SCAN+U (U = 1 eV on Cr)", "program": "dft", "known_error": "Its classing of a given order agreed with a second analysis for all 137 antiferromagnets in our tests, so it is as sure as the calculated order and structure."}, "notes": ["In the calculated order, spins are opposed in all of the Cr–Cr pairs at 3.94 Å and in none at 5.57 Å. The real crystal's pattern can be another.", "The values leave out spin–orbit coupling.", "The remaining notes are on the crystal's structure and ground state.", "In our tests on oxides, the gap in r²SCAN with a U missed measured ones by 0.5 eV on average, and was about as often too wide as too narrow.", "r²SCAN+U can choose the wrong magnetic order, or give one to a crystal that really has none."], "values": {"is_altermagnet": false, "largest_spin_moment_within_a_sphere_μB": 2.36}, "structure": {"cell": {"a": 3.939}, "sites": [["Cr", "1a", 0, 0, 0], ["Ac", "1b", 0.5, 0.5, 0.5], ["O", "3d", 0.5, 0, 0]], "relaxed_in": "r²SCAN+U (U = 1 eV on Cr)", "starting_structure": "a calculated one from the Materials Project"}, "ground_state": {"method": "r²SCAN+U", "program": "dft", "energy_above_hull_meV_per_atom": 0, "magnetic_order": "antiferromagnetic"}, "notes_on_the_results": {"notes": ["It isn't an altermagnet, since a translation takes one spin's atoms to the other's, which makes the two spins' bands the same at every k-point. None of the orders that were searched is one."]}}